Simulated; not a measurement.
{"molecule": "Y(SiH3)3", "what": "The cross section and rate for the ionisation of tris(silyl)yttrium by electrons, with its polarisability, in the gas", "formula": "H9Si3Y", "ligands": {"SiH3": "silyl"}, "about": "Each species is calculated as one molecule in vacuum, in its lowest form found. Molecules are chosen to fill series, and some have never been made.", "series": ["The ions of M(SiH3)3, in the gas", "The ions of YX3, in the gas", "The ions of YCp₃₋ₙ(SiH3)ₙ, in the gas", "The ions of Y(SiH3)₃₋ₙClₙ, in the gas"], "method": {"structure": "The lowest form found of the neutral, a singlet, from starts that the learned potential OrbMol-v2 proposed. It was relaxed in ωB97X-D3(BJ), in PySCF.", "cross_section": "The binary-encounter-Bethe (BEB) model of Kim and Rudd (Phys. Rev. A 50, 3954), a formula with no fitted constant, on the binding and kinetic energies of Hartree–Fock orbitals from PySCF 2.15.1. Those are in def2-TZVP. The level with the largest share (97%) of the orbital that ωB97X-D3(BJ)'s ion lacks is moved to ωB97M-V's vertical ionisation energy, as is any that lies above that, and the others keep Hartree–Fock's energies, which are often too deep. The rates depend strongly on those levels, so they're rougher than the peak. It's the total over all the ions that a collision gives, but leaves out excitation followed by autoionisation. Orbitals of like energies are listed together. Atoms beyond Ne have that basis uncontracted, and SBKJC core potentials, after Huo and Kim (Chem. Phys. Lett. 319, 576). Ionisation from those cores is left out.", "on_G₀W₀'s_levels": "The same sum, on ωB97X-D3(BJ)'s orbitals in that basis, with their binding energies from PySCF's G₀W₀ (density-fitted, by analytic continuation), and with no level moved. Each estimates a band of the photoelectron spectrum, without spin–orbit coupling, though beyond about 20 eV a real band often breaks up into satellites. Levels that DFT puts deeper than 40 eV only keep DFT's energies, and are marked so. A level's make-up is Löwdin's, in the free atoms' orbitals.", "dipole_and_polarisability": "ωB97M-V without its VV10 term, in PySCF, with all electrons in x2c-TZVPPall and diffuse functions. The polarisability is the electronic part alone, from the dipole in small static fields."}, "checks_against_measurements": ["On 1 measured peak cross section of a transition metal's compound, BEB on Hartree–Fock's levels is off by 0.30 Å² (2.0%), but that is too few to judge. BEB on G₀W₀'s levels is off by 9.7%.", "The rates, and the cross sections away from the peak, aren't checked.", "On 23 measured first photoelectron bands of transition metals' compounds (mostly closed shells), G₀W₀ is off by a mean of 0.25 eV (2.6%) and at most 0.7 eV, which passes the limit of 5% that was set beforehand. Their deeper levels aren't checked.", "On 16 measured polarisabilities (of hydrides, halides, three metallocenes and OsO4), ωB97M-V is off by a mean of 0.31 Å³ (3.6%), which passes the limit of 6% that was set beforehand, as do its trends. It had no case like this one, so this counts as unchecked."], "vertical_ionisation_energy_eV": {"ωB97M-V": 8.53, "PBE0-D3(BJ)": 8.18, "r²SCAN-D4": 8.0, "B2GP-PLYP-D3(BJ)": 8.35, "CCSD(T)": 8.58}, "Hartree–Fock_orbitals_[binding_eV,kinetic_eV,electrons]": [[9.0, 15.7, 4, "moved to the ionisation energy"], [10.1, 12.2, 2], [12.6, 14.0, 12], [18.9, 8.7, 6], [37.1, 36.5, 6], [62.5, 24.5, 2]], "BEB_cross_section_Å²": {"10 eV": 0.85, "12 eV": 2.34, "15 eV": 5.76, "20 eV": 10.7, "30 eV": 16.5, "50 eV": 19.4, "70 eV": 19.1, "100 eV": 17.5, "200 eV": 12.8, "500 eV": 7.03, "1000 eV": 4.15}, "its_peak": {"eV": 55, "Å²": 19.5}, "BEB_rate_coefficient_for_Maxwellian_electrons_m³_per_s": {"kT = 2 eV": {"value": 1.2e-15, "with_the_methods'_highest_and_lowest_ionisation_energies": [1.2e-15, 1.6e-15]}, "kT = 3 eV": {"value": 7.9e-15, "with_the_methods'_highest_and_lowest_ionisation_energies": [7.8e-15, 9.5e-15]}, "kT = 5 eV": {"value": 4.1e-14, "with_the_methods'_highest_and_lowest_ionisation_energies": [4.1e-14, 4.6e-14]}, "kT = 10 eV": {"value": 1.8e-13, "with_the_methods'_highest_and_lowest_ionisation_energies": [1.7e-13, 1.9e-13]}}, "on_G₀W₀'s_levels": {"G₀W₀_levels_[binding_eV,kinetic_eV,electrons,make-up]": [[8.7, 16.3, 4, "61% Si 3p"], [9.8, 12.5, 2, "56% Si 3p, 23% Y 5s"], [12.0, 14.0, 12, "57% H 1s, 39% Si 3p"], [17.1, 8.6, 6, "50% Si 3s, 42% H 1s"], [33.5, 36.3, 4, "98% Y 4p"], [34.3, 36.7, 2, "100% Y 4p"], [55.6, 24.6, 2, "97% Y 4s", "DFT's"]], "BEB_cross_section_Å²": {"10 eV": 0.775, "12 eV": 2.28, "15 eV": 6.33, "20 eV": 11.8, "30 eV": 17.8, "50 eV": 20.8, "70 eV": 20.4, "100 eV": 18.7, "200 eV": 13.5, "500 eV": 7.42, "1000 eV": 4.37}, "its_peak": {"eV": 54, "Å²": 20.9}, "BEB_rate_coefficient_for_Maxwellian_electrons_m³_per_s": {"kT = 2 eV": 1.3e-15, "kT = 3 eV": 8.4e-15, "kT = 5 eV": 4.5e-14, "kT = 10 eV": 1.9e-13}, "agreement": "Its first level, at 8.66 eV, is 1% above ωB97M-V's vertical ionisation energy without its spin–orbit shift. Its peak is 7% above that on Hartree–Fock's levels, and its rate at kT = 3 eV is 6% above theirs."}, "in_ωB97M-V": {"dipole_moment_D": 2.46, "mean_polarisability_Å³": 23.1}, "atoms_in_ωB97X-D3(BJ)_Å": "Y 0.000 0.000 0.000; Si -1.518 -1.420 -1.959; H -0.718 -2.388 -2.776; H -2.187 -0.515 -2.949; H -2.634 -2.236 -1.374; Si -0.932 2.583 0.789; H -0.480 3.653 -0.160; H -0.449 3.031 2.136; H -2.425 2.714 0.841; Si 2.804 -0.527 0.153; H 3.455 -0.565 -1.197; H 3.131 -1.854 0.773; H 3.585 0.477 0.945", "run_times": ["ωB97X-D3(BJ) relaxations of a neutral species, with its vibrations, and its single points in four functionals and with spin–orbit coupling, and its ions at that structure, its Hartree–Fock orbitals and its dipole in small fields, in PySCF (13 atoms): 573 s on 8 vCPUs (AMD EPYC).", "ωB97X-D3(BJ) single points of a neutral and its cation, with the neutral's Hartree–Fock orbitals and G0W0 levels, in PySCF (13 atoms): 88 s on 4 vCPUs (AMD EPYC)."]}